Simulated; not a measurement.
{"formula": "LaAgAu", "space_group": "Pmma", "property": "Mössbauer parameters", "of": {"nucleus": "197Au"}, "method": {"name": "r²SCAN", "program": "dft", "known_error": "Those of linear gold(I) were 11 to 38% too small, and those of square-planar gold(III) up to 1.9 mm/s off, most of all where the measured one is near zero."}, "notes": ["Spin–orbit coupling is left out, which can move the gradients at and beside Au. In our tests it moved some heavy elements' by next to nothing, and Bi's in Bi₂Se₃ by over half.", "The line was fitted to shifts from −1.47 to +2.45 mm/s, so one outside that range may be further off."], "caution": "The crystal's structure or ground state is in some doubt; see the notes after the results.", "structure": {"cell": {"a": 4.743, "b": 3.726, "c": 8.347}, "sites": [["La", "2e", 0.25, 0, 0.2316], ["Ag", "2f", 0.25, 0.5, 0.579], ["Au", "2f", 0.25, 0.5, 0.9092]], "relaxed_in": "r²SCAN", "starting_structure": "a calculated one from the Open Quantum Materials Database"}, "values": {"sites": {"Au": {"isomer_shift_mm_per_s": null, "quadrupole_splitting_mm_per_s": 3.57, "Vzz_1e21_V_per_m2": 33.7, "asymmetry": 0.04, "Vzz_axis": "along b"}}}, "ground_state": {"method": "r²SCAN", "program": "dft", "energy_above_hull_meV_per_atom": 20, "magnetic_order": "none"}, "notes_on_the_results": {"notes": ["The parameters are for atoms at rest. Velocities are for the γ ray of 77.3 keV. The splitting has the sign of eQVzz, for the ground level's tabulated quadrupole moment Q of +547 mb (Stone, IAEA, INDC(NDS)-0833, 2021).", "At Au the isomer shift comes out as +5.62 mm/s.", "By Löwdin's projections in the DFT code, Au's d orbitals hold 9.63 electrons, and dxy + dx²−y² − (dxz + dyz)/2 − dz² is −0.02, with z along the axis of Vzz. These counts move charge from anions to cations, so they compare only between sites with like neighbours, and to about 0.03 electron. A positive imbalance makes Vzz more positive, but uneven p orbitals, which aren't counted, often outweigh it.", "The isomer shift is against a source in Pt, from the density at the nucleus by a straight line that is fitted to the measured shifts of 12 sites. It misses those by nearly a fifth of their range, so the shift isn't given as a value.", "The remaining notes are on the crystal's structure and ground state.", "The crystal lies 20 meV per atom above another structure of this formula, one from our own calculations in space group P-62m."]}, "run_times": {"this_property": ["r²SCAN single point with electric field gradients (6 atoms, 2,688 k-points): 2.8 min on 4 vCPUs (Intel Xeon).", "r²SCAN single point with electric field gradients on a coarser k-mesh as a check (6 atoms, 1,300 k-points): 30 s on 4 vCPUs (Intel Xeon).", "r²SCAN single point (6 atoms, 630 k-points): 34 s on 4 vCPUs (AMD EPYC).", "Together these used 15 vCPU-minutes."]}}